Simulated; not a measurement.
{"formula": "LiTaO3", "space_group": "R3c", "property": "sound speeds, the Debye temperature, and rough estimates of the thermal conductivity", "method": {"name": "Christoffel's equation for sound, starting from the crystal as relaxed in r²SCAN", "program": "VASP 6.6.1", "run_in": "r²SCAN", "by_quantity": ["Debye temperature, longitudinal speed of sound, transverse speed of sound: r²SCAN, from the elastic constants"], "in_general": "The elastic constants, from strained cells in the ground state's own method, give the speeds and the Debye temperature. Cahill's model gives the conductivity of a glass, and Slack's formula a rough one for the crystal, with no scattering calculated and the anharmonicity guessed from Poisson's ratio. In our test on 51 measured crystals, with r²SCAN's elastic constants, Slack's was typically off by a factor of 2.6, either way. The ground state's own program gives the stresses. Our own scripts fit the elastic constants to them, and apply the published formulas."}, "values": {"longitudinal_sound_speed_of_a_polycrystal_in_km/s": 5.95, "shear_sound_speed_of_a_polycrystal_in_km/s": 3.58, "Debye_mean_of_the_sound_speeds_in_km/s": 3.95, "highest_sound_speed_in_any_direction_in_km/s": 6.24, "lowest_sound_speed_in_any_direction_in_km/s": 3.42, "acoustic_impedance_of_a_polycrystal_in_MRayl": 44.4, "Debye_temperature_from_the_elastic_constants_in_K": 537, "least_lattice_thermal_conductivity_at_300_K_by_Cahill's_model_in_W/(m_K)": 1.27, "lattice_thermal_conductivity_at_300_K_by_Slack's_formula_in_W/(m_K)": 20.3}, "structure": {"cell": {"a": 5.136, "c": 13.801}, "sites": [["Li", "6a", 0, 0, 0], ["Ta", "6a", 0, 0, 0.2162], ["O", "18b", 0.0469, 0.3438, 0.2855]], "relaxed_in": "r²SCAN", "starting_structure": "a measured one from the Crystallography Open Database"}, "notes_on_the_results": {"notes": ["Sound, from the elastic constants by VASP's r²SCAN: in a polycrystal 5.95 km/s lengthwise and 3.58 in shear, from a bulk modulus of 137 GPa, a shear modulus of 95.3 GPa and a density of 7.45 g/cm³. Its acoustic impedance is 44.4 MRayl.", "The three waves' speeds in km/s are 5.76, 3.80 and 3.44 along a; 6.23, 3.65 and 3.65 along c. Over all directions they range from 3.42 to 6.24.", "Debye temperature: 537 K, from a mean speed of 3.95 km/s, which is over the single crystal's directions and weights the slowest waves most.", "Cahill's model gives 1.27 W/(m K) at 300 K for the conductivity that its lattice would have as a glass, which is roughly the least that it could have.", "Slack's formula gives 20 W/(m K) at 300 K, for 10 atoms in the primitive cell and a Grüneisen parameter of 1.36, which is only guessed from Poisson's ratio, 0.22. No scattering of phonons was calculated."]}, "run_times": {"this_calculation": ["The learned potential PET-OMat, finite-difference Hessian to precondition DFT's relaxation, 5 runs (10 atoms): 9 to 11 s each on 4 vCPUs (AMD EPYC), summing to 53 s.", "VASP, r²SCAN relaxation in a fixed cell for the elastic constants, 5 runs (10 atoms, 6×6×6 k-mesh): from 2.7 min (3 steps) to 7.1 min (5 steps) on 16 vCPUs, summing to 25 min.", "Together these used 6.7 vCPU-hours."]}}